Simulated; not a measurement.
{"step": "CNH* → CN* + H*", "face": "ε-TaN(10-11)", "about": "Part of a network of reactions for the thermal atomic layer deposition of TaN on itself. The slab was cut from the crystal at rev-vdW-DF2's lattice (a = 5.210, c = 2.913 Å), and is 9.2 Å thick, with its lowest 58% of atoms held and N outermost. In rev-vdW-DF2 it had the lowest surface energy of 12 endings with the film's own formula, of 4 low-index faces that aren't polar, each in its smallest cell. In rev-vdW-DF2's tests of this slab with Cl, CO and an adatom, a finer k-mesh than the energies' moved an energy of adsorption by up to 0.02 eV (0.7%), a wider cell (where the site was the same) by 0.006 eV (0.3%), and more held layers by 0.03 eV (1.1%), where the percentages are of those energies' mean size. Vibrations are taken on a rigid slab, so by the reduced mass the stretch of a bond to one of its N, other than H's, can be a quarter or more too low. The film is taken to be this form of the crystal, though it may grow in another, or be amorphous.", "method": "Plane-wave PAW DFT in our DFT code. rev-vdW-DF2 made the structures and vibrations, from starts that learned potentials proposed, and r²SCAN+rVV10, optB88-vdW and RPBE are single points on those structures. optB88-vdW is close kin to rev-vdW-DF2, so their agreement shows little, and RPBE has no dispersion, so it binds large fragments too weakly. A star marks what is adsorbed. Each fragment is alone in its cell on a clean face, where a film that grows is crowded and rough. Energies are electronic, with no zero-point energy unless they say so. The slab is Ta48N48, with its lowest 56 atoms held, in a cell of 1.12 nm² by 25 Å, with a dipole correction. Its k-mesh is 2×2 shifted for structures and 3×3 shifted for energies, which are extrapolated from a Gaussian smearing of 0.2 eV. Each energy had a search for lower electronic states. rev-vdW-DF2's also tested for a magnet, and the other methods have spin only where it found one. Wavenumbers are with the slab held still, so by the reduced mass the stretch of a bond to one of its atoms is too low, by up to about half where that atom is much the lighter. Reactants and products are each at their lowest found, and apart, from runs that aren't among those timed here. Atoms count as bonded within 1.22 times the sum of their covalent radii plus 0.1 Å, and hollows of different stacking aren't told apart.", "search": "The learned potential PET-MAD began 18 scans and 40 guesses with the bonds half made, and refined the lowest, which it also tried at 24 other places. Another learned potential climbed from 32 copies of the lowest tops. DFT tried 4 of the lowest paths, and a lower one may exist. Moves between sites and conformers are taken to be faster than the step. One calculator jumped between all these structures, which is the likely cause of any warning on its trajectory's energy.", "known_errors": ["Against 15 barriers of small molecules on Ru, Rh, Ir and NiAl, derived from measurements (three are those of functionals that match molecular beams, one of them RPBE), the mean absolute error was 0.41 eV (46% of the mean size) in rev-vdW-DF2, 0.50 (55%) in r²SCAN+rVV10, 0.35 (39%) in optB88-vdW and 0.16 (18%) in RPBE. On average rev-vdW-DF2 put the 7 from the gas 0.56 eV (77%) too low, the 5 splittings on the surface 0.29 eV (31%) too low and the 3 recombinations 0.28 eV (22%) too high. In rev-vdW-DF2, 29 differences between them of over 0.2 eV (0.87 on average) were 58% off, and 86% had the right sign. So rev-vdW-DF2 missed our pass mark (0.2 eV and 25%, with differences under 50% off and 85% right in sign). RPBE met it. Trends between faces are barely tested. No measured case had a halogen, a precursor or a large ligand, or was on Mo or a silicide.", "A random 162 steps were searched again on PET-MAD alone, about three times as hard and from another seed. In rev-vdW-DF2 its top was over 0.1 eV lower (about 14% of a typical barrier) in 24, and that much higher in 11. Only 10 of the lower ones were converged saddles that lead to the products, and those were at most 0.5 eV lower.", "As a test of the program alone, VASP made r²SCAN+rVV10 single points on the same structures for 1099 steps of smaller fragments without spin. Its barriers differed from our DFT code's by a mean 0.004 eV (0.6% of their mean size), and by at most 0.03."], "outcome": "The top is a saddle that was converged on DFT's forces, with a negative curvature along its mode. DFT relaxations from its two sides gave the structures before and after it. Those could stop at 0.05 eV/Å, so either may be a shelf and no true minimum.", "top_above_the_reactants_eV": {"rev-vdW-DF2": 1.17, "r²SCAN+rVV10": 1.2, "optB88-vdW": 1.12, "RPBE": 0.96, "range": "0.24 eV, 22% of their mean size (0.08 eV without RPBE)"}, "reaction_energy_eV": {"rev-vdW-DF2": -0.71, "r²SCAN+rVV10": -0.72, "optB88-vdW": -0.75, "RPBE": -0.73, "range": "0.04 eV, 5% of their mean size (0.04 eV without RPBE)", "signs": "agree"}, "rates": {"about": "By transition-state theory, at kT/h over the highest in free energy of the top and the two sides, with no tunnelling, diffusion or count of equivalent paths. Where two fragments meet, a constant is per site, and is to be multiplied by both coverages. The adsorbate's atoms vibrate harmonically on a rigid slab, with imaginary modes and those under 50 cm⁻¹ raised to that, which understates the entropy of what is loosely bound.", "°C": [200, 300, 400], "forward": {"rev-vdW-DF2_zero_point_change_to_the_top_eV": -0.16, "rev-vdW-DF2_prefactor_over_the_top_at_300_°C_per_s": "3.7e+13", "log10_rate_constant_per_s": {"rev-vdW-DF2": [2.7, 4.7, 6.1], "r²SCAN+rVV10": [2.4, 4.4, 5.8], "optB88-vdW": [3.2, 5.1, 6.4], "RPBE": [5.0, 6.5, 7.7], "range": [2.6, 2.1, 1.9], "range_without_RPBE": [0.8, 0.7, 0.6]}}, "backward": {"rev-vdW-DF2_zero_point_change_to_the_top_eV": -0.06, "rev-vdW-DF2_prefactor_over_the_top_at_300_°C_per_s": "3.4e+13", "log10_rate_constant_per_s": {"rev-vdW-DF2": [-5.9, -2.5, 0.0], "r²SCAN+rVV10": [-6.4, -2.9, -0.4], "optB88-vdW": [-5.8, -2.4, 0.1], "RPBE": [-3.9, -0.8, 1.4], "range": [2.5, 2.1, 1.8], "range_without_RPBE": [0.6, 0.5, 0.5]}}}, "in_rev-vdW-DF2": {"apart": {"CNH*": "C to 3 Ta; N to 2 Ta", "CN*": "C to 3 Ta; N to 2 Ta", "H*": "H to 2 Ta"}, "along_the_path": {"before": {"eV_against_the_top_on_the_structures_mesh": -0.04, "parting_N2–H3_Å": 1.13, "bonded": "C to 2 Ta; N to 1 Ta; H to 1 Ta"}, "top": {"eV_against_the_top_on_the_structures_mesh": 0.0, "parting_N2–H3_Å": 1.33, "bonded": "C to 2 Ta; N to 1 Ta; H to 1 Ta"}, "after": {"eV_against_the_top_on_the_structures_mesh": -1.22, "parting_N2–H3_Å": 3.76, "bonded": "C to 3 Ta; N to 2 Ta; H to 2 Ta"}}, "at_the_top": {"bonds_to_the_slab_Å": {"C1–Ta(s)": [2.16, 2.22], "N2–Ta(s)": [2.42], "H3–Ta(s)": [1.89]}, "own_bonds_Å": {"C1–N2": 1.24, "N2–H3": 1.33}, "bader_charge_e": -0.97, "bader_charges_e": {"C1": 0.13, "N2": -1.09, "H3": -0.01}, "work_function_eV": {"clean": 4.28, "with_it": 4.67}, "d_band_centre_of_the_bonded_atoms_when_clean_eV": 0.93, "largest_move_of_a_slab_atom_Å": 0.13, "wavenumbers_cm-1": "796i 94 276 340 421 587 702 1641 1679", "structure_Å": "C1 0.00 0.00 0.66; N2 -0.64 0.55 1.57; H3 -1.05 1.79 1.33; Ta(s) 0.78 -0.85 -1.17; Ta(s) -0.48 1.84 -0.47"}}, "run_times": ["a search for a fragment's poses with the learned potential PET-MAD (99 atoms): 421 s on 16 vCPUs (Intel Xeon).", "a search for a step's saddles with the learned potential PET-MAD (99 atoms): 1,206 s on 16 vCPUs (AMD EPYC).", "rev-vdW-DF2 search for a saddle and its ends in our DFT code, with the learned potential PET-MAD choosing the steps, 2 runs (99 atoms): 723 to 1,417 s each on 16 vCPUs (AMD EPYC).", "rev-vdW-DF2 relaxation of a slab in our DFT code (96 atoms): 72 s on 16 vCPUs (AMD EPYC).", "rev-vdW-DF2 single point on a slab in our DFT code, with a search for lower electronic states, 3 runs (96 to 99 atoms): 51 to 1,028 s each on 16 vCPUs (AMD EPYC, Intel Xeon).", "r²SCAN+rVV10 single point on a slab in our DFT code, with a search for lower electronic states, 2 runs (96 to 99 atoms): 224 to 514 s each on 16 vCPUs (AMD EPYC, Intel Xeon).", "optB88-vdW single point on a slab in our DFT code, with a search for lower electronic states, 2 runs (96 to 99 atoms): 78 to 93 s each on 16 vCPUs (AMD EPYC).", "RPBE single point on a slab in our DFT code, with a search for lower electronic states, 2 runs (96 to 99 atoms): 153 to 299 s each on 16 vCPUs (Intel Xeon).", "searches for saddles and their ends with a learned potential, and not DFT (99 atoms): 22 s on one shared H100.", "rev-vdW-DF2 force constants of an adsorbate by finite differences in our DFT code (99 atoms): 578 s on 16 vCPUs (AMD EPYC)."]}